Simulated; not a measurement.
{"formula": "AmO2(IO3)2", "space_group": "P2_1/c", "property": "effective masses", "method": {"name": "r²SCAN+rVV10 without spin–orbit coupling or phonons, as the bare bands' conductivity masses, averaged over each edge's carriers at 300 K", "program": "The DFT code and BoltzTraP2 26.3.1"}, "notes": ["A carrier's mass is the harmonic mean over directions.", "The distance to the next band is the least at one k-point, among the states within 0.1 eV of the edge.", "The moments are held in their order, which a real crystal may have lost at 300 K. Another order, even of nearly the same energy, can halve or double a heavy mass.", "Values are capped at 50 mₑ. A heavier mass is only rough, and the interpolation's noise can make it far too light.", "In reality an actinide's 5f bands are much changed by spin–orbit coupling and by correlation, which are left out, so the figures for any edge that is made of them are only a rough guide.", "The remaining notes are on the crystal's structure and ground state.", "Nearly all the compounds of Am from which the hull is built are copies of like elements' compounds, so a missing competing phase is likelier than usual.", "A partly filled 5f shell has several states in r²SCAN, and a calculation can end in one that is up to 0.1 eV per atom above the lowest, with another gap and another ranking of the magnetic orders. In our tests against measurement, r²SCAN bound trivalent americium too weakly, by about 0.8 eV for each Am atom, and tetravalent by 0.4. So it can make americium divalent where it really isn't.", "The ground state's moments on americium are the spins alone, without the orbital moments that spin–orbit coupling brings. In trivalent americium, the usual kind, the orbital moment cancels the spin, so americium may really have no moment.", "r²SCAN puts the filled 5f levels of americium too high and the empty ones too low, so the real gap may be much wider than r²SCAN's, as it was by 1.5 to 2 eV in our tests of three dioxides.", "With spin–orbit coupling a gap in r²SCAN+rVV10 is usually too narrow, so it needn't be nearer the real one than the gap without.", "r²SCAN+rVV10 can choose the wrong magnetic order, or give one to a crystal that really has none."], "caution": "Some of these results are doubtful; see the notes after them.", "values": {"electron_mass_mₑ": 5.0, "electron_masses_by_direction_mₑ": {"along a": 1.8, "along b": 26, "normal to the ab plane": "over 50"}, "electron_density_of_states_mass_mₑ": 8.7, "effective_density_of_conduction_states_at_300_K_per_cm3": 6.5e+20, "distance_to_the_next_conduction_band_of_its_spin_eV": 0.0, "hole_mass_mₑ": 7.9, "hole_masses_by_direction_mₑ": {"at 7° from a": 5.4, "along b": 9.5, "at 7° from the normal to the ab plane": 12}, "hole_density_of_states_mass_mₑ": 7.8, "effective_density_of_valence_states_at_300_K_per_cm3": 5.5e+20, "distance_to_the_next_valence_band_of_its_spin_eV": 0.0}, "structure": {"cell": {"a": 4.2, "b": 17.04, "c": 5.418, "beta": 117.98}, "sites": [["Am", "2a", 0, 0, 0], ["I", "4e", 0.4256, 0.1632, 0.759], ["O", "4e", 0.1423, 0.6327, 0.7206], ["O", "4e", 0.1872, 0.045, 0.3247], ["O", "4e", 0.44, 0.0653, 0.9125], ["O", "4e", 0.4047, 0.7185, 0.4216]], "relaxed_in": "r²SCAN+rVV10", "starting_structure": "a guess, made by putting other elements into another crystal's structure, with its cell estimated from like compounds, by learned potentials and a fit to DFT's volumes"}, "ground_state": {"method": "r²SCAN+rVV10", "program": "dft", "energy_above_hull_meV_per_atom": 16, "magnetic_order": "antiferromagnetic"}, "notes_on_the_results": {"notes": ["Electrons: 1.80 mₑ along a, 25.6 along b and 210 normal to the ab plane, with a harmonic mean of 5.00. Their density-of-states mass, with all bands and valleys, is 8.75 mₑ. At the edge's own wavevector, the next band of its spin lies 0.05 eV higher. Among the states within 0.1 eV of the edge, that vertical distance falls to zero.", "The magnetic cell is twice as large as the crystal's primitive cell. That folds the bands, so the next band can be the same one, brought from another wavevector.", "The remaining notes are on the crystal's structure and ground state.", "The ground state's band edges weren't searched for again with spin–orbit coupling, so its gap with that may be too wide."], "on_the_method": {"known_error": "We have no test on magnets or on bands as narrow as its electrons' and holes', whose masses depend strongly on the functional, and whose real carriers often hop as small polarons."}}, "run_times": {"this_property": ["r²SCAN+rVV10 single point with band energies, 8 runs (44 atoms, 72 k-points, spin-polarised): from 2.0 min (bands at 32 k-points) to 13 min (bands at 160 k-points) on 16 vCPUs, summing to 45 min.", "BoltzTraP2, band interpolation and Boltzmann transport (44 atoms, 40 bands, 256 irreducible k-points): 9 s on 4 vCPUs (AMD EPYC).", "Together these used 12 vCPU-hours."]}}